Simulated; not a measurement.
{"formula": "HfTe", "space_group": "I4_1md", "property": "electric field gradients and quadrupole couplings", "method": {"name": "r²SCAN", "program": "dft", "known_error": "In our tests on 74 crystals, 83 quadrupole couplings of various elements lay typically 10% from the measured ones, and within 25% four times in five, though small ones can be far off."}, "notes": ["The gradients are for atoms at rest. Vzz is the tensor's principal value of largest size. A coupling is the size of eQVzz/h, for the isotope's tabulated quadrupole moment Q (Stone, IAEA, INDC(NDS)-0833, 2021).", "Spin–orbit coupling is left out, which can move the gradients at and beside Hf and Te. In our tests it moved some heavy elements' by next to nothing, and Bi's in Bi₂Se₃ by over half."], "caution": "Some of these results are doubtful; see the notes after them.", "structure": {"cell": {"a": 3.791, "c": 13.076}, "sites": [["Hf", "4a", 0, 0, 0], ["Te", "4a", 0, 0, 0.4168]], "relaxed_in": "r²SCAN", "starting_structure": "a calculated one from the Alexandria database"}, "values": {"sites": {"Hf": {"Vzz_1e21_V_per_m2": 3.25, "asymmetry": 0.04, "Vzz_axis": "at right angles to c", "isotope": "177Hf", "quadrupole_coupling_size_MHz": 265, "highest_NQR_line_MHz": 56.8}, "Te": {"Vzz_1e21_V_per_m2": 3.52, "asymmetry": 0.74}}}, "ground_state": {"method": "r²SCAN", "program": "dft", "energy_above_hull_meV_per_atom": 66, "magnetic_order": "none"}, "notes_on_the_results": {"notes": ["Among the atoms of Hf, Vzz lies along 2 different directions.", "At Te, a coarser mesh of k-points may change the gradient by up to a quarter, or by 0.04 × 10²¹ V/m² where it is small.", "The remaining notes are on the crystal's structure and ground state.", "Another structure of this formula, one from Alexandria in space group P4/nmm, lies 38 meV per atom below the crystal.", "The ground state's bands, in r²SCAN, touch or overlap only slightly, and that functional can close a real gap."]}, "run_times": {"this_property": ["r²SCAN single point with electric field gradients (4 atoms, 10,800 k-points): 24 s on 16 vCPUs (Intel Xeon).", "r²SCAN single point with electric field gradients (4 atoms, 4,096 k-points): 35 s on 4 vCPUs (AMD EPYC).", "Together these used 8.7 vCPU-minutes."]}}